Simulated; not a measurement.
{"formula": "Na2NdHoO4", "space_group": "I-4m2", "property": "refractive index and optical absorption", "method": {"name": "r²SCAN by independent particles, moved to HSE06's gap, without excitons, local fields, phonons or spin–orbit coupling", "program": "our DFT code", "known_error": "We have no test with 4f electrons held in the core, and in our tests on 54 other crystals with direct gaps over 1.2 eV, it missed the refractive index measured below the gap by 3% on average."}, "notes": ["The 4f electrons of Nd and Ho are held in the core, so every transition from or to them is missing, and the real crystal can absorb light below these onsets.", "The remaining notes are on the crystal's structure and ground state.", "Nd and Ho are calculated as trivalent, with their 4f electrons held in the core, so those moments and levels are left out. Their PAW files are pslibrary's, regenerated with an added f projector that was set by agreement with VASP.", "The gap in r²SCAN is usually too narrow, but the 4f levels that are left out, above all Pr's and Tb's, can really lie inside a wide gap, and make the real one narrower still."], "values": {"refractive_index_at_long_wavelengths": 1.85, "electronic_permittivity": 3.4, "refractive_index_at_589_nm": 1.88, "refractive_index_at_589_nm_by_polarisation": {"across c": 1.87, "along c": 1.9}, "birefringence_at_long_wavelengths": 0.028, "birefringence_at_589_nm": 0.03, "abbe_number": 38, "onset_of_direct_absorption_at_1_per_μm_eV": 5.39, "onset_above_band_gap_eV": 0.1, "onset_of_direct_absorption_at_10_per_μm_eV": 6.11, "direct_absorption_at_589_nm_per_μm": 0, "efficiency_of_an_ideal_solar_cell_0.5_μm_thick_by_direct_absorption_percent": 0.0}, "structure": {"cell": {"a": 4.653, "c": 10.6}, "sites": [["Na", "2a", 0, 0, 0], ["Na", "2c", 0, 0.5, 0.25], ["Nd", "2b", 0, 0, 0.5], ["Ho", "2d", 0, 0.5, 0.75], ["O", "4e", 0, 0, 0.2711], ["O", "4f", 0, 0.5, 0.5379]], "relaxed_in": "r²SCAN", "starting_structure": "a calculated one from the Open Quantum Materials Database"}, "ground_state": {"method": "r²SCAN", "program": "our DFT code", "energy_above_hull_meV_per_atom": 12, "magnetic_order_without_4f_moments": "none"}, "notes_on_the_results": {"notes": ["Every transition is moved up by 0.89 eV, which makes the least direct gap 5.37 eV, as in HSE06. The band gap in HSE06 is 5.29 eV, and without phonons nothing is absorbed between the two.", "The transition across r²SCAN's least direct gap, at Γ, is allowed: its Kane energy 2|p|²/m is 2.66 eV, as a mean over polarisations (4.0 across c and 0.00 along c). That is summed over the 2 transitions within about 0.03 eV of the lowest.", "Some polarisation reaches 1 per μm at 5.37 eV, and at 5.51 eV all of them do, a spread of 0.14 eV. By axis, it is first reached at 5.37 eV across c and 5.51 eV along c.", "Up to 12 eV, the mean ε₂, smoothed by 0.1 eV, has peaks of 5.2 at 7.6 eV and 4.1 at 10.8 eV.", "The onsets share the error of HSE06's gap. In our tests on crystals other than halides to which it gave 4 to 6 eV, HSE06 missed 14 measured band gaps by 0.4 eV on average, nearly always too narrow, and 28 edges of absorption by as much, either way."]}, "run_times": {"this_property": ["Our DFT code, HSE06 single point with band energies (8 atoms, 75 k-points, bands at 5 k-points): 31 s on 16 vCPUs (AMD EPYC).", "Our DFT code, r²SCAN single point with independent-particle optics (8 atoms, 147 k-points, 68 bands, k·p interpolation between the k-points): 16 s on 4 vCPUs (AMD EPYC).", "Our DFT code, r²SCAN single point with independent-particle optics (8 atoms, 147 k-points, 1 k-point for the optics, 25 empty bands): 6 s on 4 vCPUs (AMD EPYC).", "Together these used 9.7 vCPU-minutes."]}}